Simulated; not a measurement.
{"formula": "BaNiS2", "space_group": "P4/nmm", "property": "Bader charges", "method": {"name": "r²SCAN, with Bader's analysis of the density", "program": "our DFT code", "known_error": "In our tests on over 100 crystals, our DFT code's and VASP's mean charges of an element differed by 0.01 e in the median, and by about 0.3 e at most, in perchlorates, where our DFT code's match a calculation with all the electrons."}, "notes": ["Sites are numbered by element in the order of the structure's list, and are given only where an element's atoms differ by 0.05 e or more.", "A Bader charge is not an oxidation state: in a salt it's usually smaller, and in an alloy it also counts how the atoms share the space.", "Our own script averages the atoms' charges, and gives any maximum of the density on a bond between two like atoms of a non-metal or metalloid to those atoms.", "Electrons between the atoms, as in an electride, count as an atom's unless the density has a maximum there.", "The remaining notes are on the crystal's structure and ground state.", "Without a U, r²SCAN can turn an insulating sulfide or selenide with moments into a metal, as r²SCAN did GaV₄S₈ in our tests, though most such metals had no gap in HSE06 either.", "r²SCAN can give a metal moments that are too large, or that the real one lacks, and can choose the wrong order."], "caution": "The crystal's structure or ground state is in some doubt; see the notes after the results.", "values": {"mean_charges_e": {"Ba": 1.48, "Ni": 0.68, "S": -1.08}, "charges_of_unlike_sites_e": {"S1": -0.89, "S2": -1.27}, "mean_basin_volumes_Å3": {"Ba": 25.6, "Ni": 11.4, "S": 26.3}}, "structure": {"origin_choice": 2, "cell": {"a": 4.489, "c": 8.888}, "sites": [["Ba", "2c", 0.25, 0.25, 0.3044], ["Ni", "2c", 0.25, 0.25, 0.9168], ["S", "2a", 0.75, 0.25, 0], ["S", "2c", 0.25, 0.25, 0.6578]], "relaxed_in": "r²SCAN", "starting_structure": "a measured one from the Crystallography Open Database"}, "ground_state": {"method": "r²SCAN", "program": "our DFT code", "energy_above_hull_meV_per_atom": 22, "magnetic_order": "antiferromagnetic"}, "notes_on_the_results": {"notes": ["The remaining notes are on the crystal's structure and ground state.", "In its magnetic order, a distortion strains the crystal by up to 0.3%, which is averaged out in the structure that is given."]}, "run_times": {"this_property": ["Our DFT code, r²SCAN single point with Bader charges (16 atoms, 240 k-points, spin-polarised): 24 s on 16 vCPUs (AMD EPYC)."]}}